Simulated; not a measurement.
{"formula": "Zn4SeS3", "space_group": "P-43m", "property": "a dopant's or impurity's charge states, levels and formation energy", "of": {"defect": "As on S's site"}, "series": ["Guests on S's site in Zn4SeS3 (P-43m)", "As on S's site in different crystals"], "results": {"r²SCAN": {"method": {"name": "r²SCAN supercell at one k-point, searched from several starting structures in PBEsol, corrected for its size, and set against HSE06's band edges, with the energies of the states that are stable or nearly so from a larger supercell of 96 atoms", "program": "VASP 6.6.1 for the supercells and the alignment of the band edges, and our DFT code for the host's permittivities, gap in HSE06 and competing phases, with our own scripts for the search, the relaxations and the size correction", "known_error": "As it's run here, 23 levels of single acceptors were 0.20 eV from measured ones on average, or 48% of their mean depth, and mostly too deep. It gave no value for 1 more, which may be the harder ones. The tests of the method as it's run here weren't blind: the calculation, and our rules for which values count, were refined after results on those cases had been seen, though nothing was fitted to them. With earlier builds and no larger supercell, a blind test missed our pass mark on 15 acceptors, whose depths were 0.20 eV from measured ones on average (75% of the mean depth), and mostly too large. Localised holes have come out as much as 0.8 eV too deep, which for Zn in Ga₂O₃ was 108% of the measured depth. Formation energies were checked only for 8 interstitial 3d metals in Si, and were 0.43 eV (16%) from measured ones on average, and mostly too low.", "formation_energies": "They are VASP's, all raised by 0.04 eV, which is our DFT code's difference from it on single points at a charge of −1, each with its own elements. That is because VASP's PAW files here are lighter."}, "values": {"host_band_gap_in_HSE06_eV": 3.03, "stable_charges": [1, 0, -1], "transition_levels": [{"charges": "+1/0", "above_valence_band_eV": null, "below_conduction_band_eV": null}, {"charges": "0/-1", "rests_on": "the carrier's orbital in the distorted cell without it, which avoids self-interaction", "above_valence_band_eV": 1.11, "below_conduction_band_eV": 1.92, "kind": "hole localised at the defect"}], "formation_energy_with_fermi_level_at_valence_band_top_eV": {"+2": 0.77, "+1": 0.65, "0": 1.09, "-1": 2.2}, "formation_energy_with_fermi_level_in_mid_gap_eV": 0.69, "growth_for_these_energies": {"favours_the_defect": "most", "chemical_potentials_from_elements_at_0_K_eV": {"As": -0.22, "S": -1.75}, "in_equilibrium_with": ["the phases into which the crystal would decompose, in its place", "solid Zn₃As₂ from the Materials Project", "solid ZnAs₂ from the Materials Project", "solid ZnS from the Materials Project"]}, "unpaired_electrons": {"+1": 2, "0": 1, "-1": 0}}, "bader_charges": {"method": "Bader's partition of r²SCAN's density in our DFT code, on VASP's structures and spins, in units of e. They are usually much smaller than formal charges.", "by_the_cell's_charge": {"+1": {"guest": -0.43, "atom_that_it_replaces": -0.97, "nearest_neighbours": [{"element": "Zn", "count": 4, "mean_charge": 0.84, "in_the_perfect_crystal": 0.93}]}, "−1": {"guest": -0.85, "atom_that_it_replaces": -0.97, "nearest_neighbours": [{"element": "Zn", "count": 4, "mean_charge": 0.79, "in_the_perfect_crystal": 0.93}]}}}, "second_code": {"method": "Our DFT code repeated the stable states in r²SCAN as single points on VASP's structures and spins, with its own PAW files and its own energies of the elements. It then searched each for a lower electronic state, with the spin free and the atoms held. The structures, the band edges, any change in a larger supercell and any hydrogen-like estimate are taken from the first calculation, so those aren't checked. For a localised carrier only the closed shell at its structure was repeated, since its energy is taken from that.", "levels_above_valence_band": {"(0/−1)": {"VASP_eV": 1.11, "dft_eV": 1.09, "difference_as_percent_of_the_gap": -0.5}}, "formation_energy_from_the_elements_in_mid_gap": {"VASP_eV": 2.17, "dft_eV": 2.21}, "search_by_charge": {"+1": "It found no state more than 0.05 eV lower.", "−1": "It found no state more than 0.05 eV lower."}}}, "HSE06": {"method": {"name": "HSE06 supercell at one k-point, with the atoms relaxed from where r²SCAN left them after a search in PBEsol, and corrected for its size, with r²SCAN's changes of energy in a larger supercell of 96 atoms", "program": "Our DFT code, after the semilocal runs in VASP 6.6.1, with our own scripts for the search, the relaxations and the size correction", "known_error": "As it's run here, 22 levels of single acceptors were 0.12 eV from measured ones on average, or 29% of their mean depth. It gave no value for 2 more, which may be the harder ones. The tests of the method as it's run here weren't blind: the calculation, and our rules for which values count, were refined after results on those cases had been seen, though nothing was fitted to them. It usually binds a localised hole less deeply than the study in r²SCAN does."}, "values": {"host_band_gap_eV": 3.03, "stable_charges": [2, 1, 0, -1], "transition_levels": [{"charges": "+2/+1", "above_valence_band_eV": 0.06, "below_conduction_band_eV": 2.97}, {"charges": "+1/0", "above_valence_band_eV": 0.45, "below_conduction_band_eV": 2.58}, {"charges": "0/-1", "above_valence_band_eV": 1.03, "below_conduction_band_eV": 2.01}], "capture_of_a_carrier": {"charge_before": 0, "captures": "electron", "zero_phonon_line_eV": 2.01, "relaxation_energy_eV": 0.49, "mean_phonon_energy_meV": 25, "huang_rhys_factor": 19.2, "classical_barrier_to_nonradiative_capture_eV": 1.19, "emission_peak_if_radiative_eV": 1.52, "emission_width_at_300_K_eV": 0.39}}}, "DD-RSH-CAM": {"method": {"name": "DD-RSH-CAM supercell at one k-point, with the atoms relaxed from where r²SCAN left them after a search in PBEsol, and corrected for its size, with r²SCAN's changes of energy in a larger supercell of 96 atoms", "program": "Our DFT code, after the semilocal runs in VASP 6.6.1, with our own scripts for the search, the relaxations and the size correction", "known_error": "As it's run here, 20 levels of single acceptors were 0.53 eV from measured ones on average, or 122% of their mean depth, and mostly too deep. We count that as a miss. It gave no value for 4 more, which may be the harder ones. The tests of the method as it's run here weren't blind: the calculation, and our rules for which values count, were refined after results on those cases had been seen, though nothing was fitted to them. Localised holes have come out over 1 eV too deep, which for Li in MgO is over 150% of the measured depth."}, "values": {"host_band_gap_eV": 3.71, "stable_charges": [2, 1, 0, -1], "transition_levels": [{"charges": "+2/+1", "above_valence_band_eV": 0.41, "below_conduction_band_eV": 3.29}, {"charges": "+1/0", "above_valence_band_eV": 0.84, "below_conduction_band_eV": 2.86}, {"charges": "0/-1", "above_valence_band_eV": 1.44, "below_conduction_band_eV": 2.27}]}}}, "formation_energy_from_the_elements_in_mid_gap": {"about": "The guest comes from its element at 0 K, and any atom that it replaces returns to its own, so no compound limits their chemical potentials. The Fermi level is in the middle of HSE06's gap, and each method has its own lowest charge there. The elements have r²SCAN's structures and magnetic orders in each method, but for weak moments and moves worth under 0.05 eV, and any change that r²SCAN found in a larger supercell is added in each. Unless it's noted otherwise, the r²SCAN and rev-vdW-DF2 values are VASP's, shifted by our DFT code's difference from it on single points in r²SCAN. The HSE06 value comes from the same code and supercells as its levels, with no dispersion forces. The rev-vdW-DF2 value comes from single points in VASP on r²SCAN's structures and spins, at each charge within 0.5 eV of the lowest in r²SCAN. HSE06's and rev-vdW-DF2's formation energies haven't been checked against measurements.", "r²SCAN": {"program": "VASP, shifted towards our DFT code", "charge": -1, "energy_eV": 2.21}, "HSE06": {"program": "our DFT code", "charge": -1, "energy_eV": 2.33, "by_charge_with_fermi_level_at_valence_band_top_eV": {"+2": 2.31, "+1": 2.37, "0": 2.82, "−1": 3.85}}, "rev-vdW-DF2": {"program": "VASP, shifted towards our DFT code", "charge": -1, "energy_eV": 2.14}, "agreement": {"on_the_sign": "they agree", "spread_eV": 0.19, "spread_as_percent_of_the_mean_size": 9}}, "explaining_quantities": {"about": "These are for the first supercell, and the charges that came out stable, except those whose energy is only an estimate. Each functional relaxes from the last one's structure, and stops once it's predicted to gain under 8 meV more (16 in r²SCAN, after its first step), so distances may be a few hundredths of an Å off its own minimum, or still the last one's. One k-point can split bonds that should be equal, by as much as 6% for a soft centre in a narrow gap, and so a splitting of that size doesn't show a real distortion. A guest's move off its site may be false too. Orbitals are Kohn–Sham ones at the supercell's one k-point, which misses the band edges, and count from that functional's own valence-band top with no correction for the cell's charge, so they aren't transition levels. The nearest atoms needn't all be bonded.", "host_band_edges_on_r²SCAN's_structure_with_the_mean_potentials_aligned": {"r²SCAN": {"valence_band_top_eV": 0.0, "conduction_band_bottom_eV": 2.4}, "HSE06": {"valence_band_top_eV": -0.42, "conduction_band_bottom_eV": 2.62}}, "host_static_permittivity_in_r²SCAN_principal_values": [8.8, 8.8, 8.8], "r²SCAN": {"moments_and_shares": "within VASP's atomic spheres", "nearest_atoms_of_the_replaced_atom_Å": {"Zn": [2.34, 2.34, 2.34, 2.34]}, "by_charge": {"+1": {"no_atom_moved_in_this_functional": true, "nearest_atoms_Å": {"Zn": [2.47, 2.48, 2.5, 2.51]}, "guest_off_its_site_Å": 0.0, "largest_move_of_a_host_atom_Å": 0.2, "the_cell's_moment_μB": 2, "moment_on_the_guest_μB": 0.53, "highest_filled_orbital": {"eV": -0.36, "percent_on_the_guest": 14}, "lowest_empty_orbital": {"eV": 0.29, "percent_on_the_guest": 34}}, "0": {"nearest_atoms_Å": {"Zn": [2.37, 2.38, 2.46, 2.46]}, "guest_off_its_site_Å": 0.06, "largest_move_of_a_host_atom_Å": 0.14, "percent_of_the_trapped_carrier_on_the_guest": 37}, "-1": {"no_atom_moved_in_this_functional": true, "nearest_atoms_Å": {"Zn": [2.35, 2.35, 2.35, 2.35]}, "guest_off_its_site_Å": 0.01, "largest_move_of_a_host_atom_Å": 0.06, "the_cell's_moment_μB": 0, "highest_filled_orbital": {"eV": 0.41, "percent_on_the_guest": 31}, "lowest_empty_orbital": {"eV": 3.84, "percent_on_the_guest": 1}}}}, "HSE06": {"moments_and_shares": "Hirshfeld's and Voronoi's, in our DFT code", "nearest_atoms_of_the_replaced_atom_Å": {"Zn": [2.34, 2.34, 2.34, 2.34]}, "by_charge": {"+2": {"nearest_atoms_Å": {"Se": [2.43], "Zn": [2.44, 2.59, 2.62]}, "guest_off_its_site_Å": 0.75, "largest_move_of_a_host_atom_Å": 0.71, "the_cell's_moment_μB": 1, "moment_on_the_guest_μB": 0.51, "highest_filled_orbital": {"eV": -0.17, "percent_on_the_guest": 31}, "lowest_empty_orbital": {"eV": 1.15, "percent_on_the_guest": 44}}, "+1": {"nearest_atoms_Å": {"Zn": [2.52, 2.53, 2.55, 2.56]}, "guest_off_its_site_Å": 0.01, "largest_move_of_a_host_atom_Å": 0.25, "the_cell's_moment_μB": 2, "moment_on_the_guest_μB": 1.0, "highest_filled_orbital": {"eV": -0.29, "percent_on_the_guest": 23}, "lowest_empty_orbital": {"eV": 1.01, "percent_on_the_guest": 44}}, "0": {"nearest_atoms_Å": {"Zn": [2.39, 2.39, 2.49, 2.49]}, "guest_off_its_site_Å": 0.08, "largest_move_of_a_host_atom_Å": 0.17, "the_cell's_moment_μB": 1, "moment_on_the_guest_μB": 0.49, "highest_filled_orbital": {"eV": 0.18, "percent_on_the_guest": 34}, "lowest_empty_orbital": {"eV": 1.29, "percent_on_the_guest": 42}}, "-1": {"no_atom_moved_in_this_functional": true, "nearest_atoms_Å": {"Zn": [2.35, 2.35, 2.35, 2.35]}, "guest_off_its_site_Å": 0.01, "largest_move_of_a_host_atom_Å": 0.06, "the_cell's_moment_μB": 0, "highest_filled_orbital": {"eV": 0.49, "percent_on_the_guest": 35}, "lowest_empty_orbital": {"eV": 4.51, "percent_on_the_guest": 1}}}}, "DD-RSH-CAM": {"moments_and_shares": "Hirshfeld's and Voronoi's, in our DFT code", "nearest_atoms_of_the_replaced_atom_Å": {"Zn": [2.34, 2.34, 2.34, 2.34]}, "by_charge": {"+2": {"nearest_atoms_Å": {"Se": [2.45], "Zn": [2.46, 2.62, 2.65]}, "guest_off_its_site_Å": 0.74, "largest_move_of_a_host_atom_Å": 0.69, "the_cell's_moment_μB": 1, "moment_on_the_guest_μB": 0.54, "highest_filled_orbital": {"eV": -0.11, "percent_on_the_guest": 34}, "lowest_empty_orbital": {"eV": 1.8, "percent_on_the_guest": 47}}, "+1": {"nearest_atoms_Å": {"Zn": [2.55, 2.56, 2.58, 2.59]}, "guest_off_its_site_Å": 0.01, "largest_move_of_a_host_atom_Å": 0.29, "the_cell's_moment_μB": 2, "moment_on_the_guest_μB": 1.08, "highest_filled_orbital": {"eV": -0.21, "percent_on_the_guest": 29}, "lowest_empty_orbital": {"eV": 1.69, "percent_on_the_guest": 47}}, "0": {"nearest_atoms_Å": {"Zn": [2.41, 2.41, 2.51, 2.51]}, "guest_off_its_site_Å": 0.09, "largest_move_of_a_host_atom_Å": 0.18, "the_cell's_moment_μB": 1, "moment_on_the_guest_μB": 0.52, "highest_filled_orbital": {"eV": 0.33, "percent_on_the_guest": 38}, "lowest_empty_orbital": {"eV": 1.97, "percent_on_the_guest": 45}}, "-1": {"nearest_atoms_Å": {"Zn": [2.36, 2.36, 2.36, 2.36]}, "guest_off_its_site_Å": 0.01, "largest_move_of_a_host_atom_Å": 0.07, "the_cell's_moment_μB": 0, "highest_filled_orbital": {"eV": 0.63, "percent_on_the_guest": 38}, "lowest_empty_orbital": {"eV": 5.16, "percent_on_the_guest": 1}}}}}, "structure": {"host": {"relaxed_in": "r²SCAN", "relaxed_by": "our DFT code", "cell": {"a": 5.459}, "sites": [["Zn", "4e", 0.2564, 0.2564, 0.2564], ["Se", "1a", 0, 0, 0], ["S", "3c", 0, 0.5, 0.5]], "starting_structure": "an ordered model of a disordered alloy, made by putting other elements into a structure from the Materials Project or the Crystallography Open Database and relaxing it with the learned potential PET-OMat"}, "defect_in_r²SCAN": {"supercell_vectors_Å": [[-5.459, -5.459, 5.459], [-5.459, 5.459, 5.459], [-5.459, 0.0, -10.918]], "the_16_nearest_atoms_from_the_guest_by_charge_Å": {"+1": [["Zn", 1.58, -1.34, -1.35], ["Zn", -1.58, -1.34, 1.37], ["Zn", -1.6, 1.37, -1.35], ["Zn", 1.59, 1.37, 1.37], ["Se", -0.02, -2.67, -2.66], ["Se", 0.02, -2.66, 2.67], ["Se", -0.02, 2.69, -2.67], ["Se", 0.02, 2.69, 2.68], ["S", -2.79, -0.01, -2.74], ["S", 2.79, -0.01, 2.75], ["S", -2.8, -2.75, 0.01], ["S", 2.8, -2.75, 0.0], ["S", 2.79, 2.76, -0.03], ["S", 2.8, 0.02, -2.76], ["S", -2.79, 2.77, 0.04], ["S", -2.8, 0.02, 2.76]], "0": [["Zn", 1.4, -1.32, -1.39], ["Zn", 1.4, 1.32, 1.4], ["Zn", -1.6, 1.29, -1.35], ["Zn", -1.58, -1.31, 1.35], ["Se", -0.07, 2.68, -2.68], ["Se", -0.06, -2.68, 2.69], ["S", 2.7, 2.73, 0.02], ["S", 2.7, -2.74, -0.01], ["Se", -0.06, -2.74, -2.74], ["Se", -0.03, 2.74, 2.76], ["S", 2.73, 0.0, -2.77], ["S", 2.72, 0.0, 2.79], ["S", -2.82, 2.73, 0.02], ["S", -2.82, -2.75, 0.0], ["S", -2.84, 0.0, 2.77], ["S", -2.85, -0.02, -2.77]], "-1": [["Zn", 1.4, -1.34, -1.33], ["Zn", 1.4, 1.34, 1.34], ["Zn", -1.4, -1.34, 1.33], ["Zn", -1.4, 1.34, -1.33], ["S", -2.75, -0.01, 2.74], ["S", 2.75, -0.01, -2.75], ["S", 2.75, 2.76, 0.02], ["S", -2.75, 2.76, -0.02], ["Se", 0.01, 2.76, 2.75], ["S", 2.75, 0.01, 2.76], ["S", -2.75, 0.01, -2.76], ["S", -2.75, -2.76, 0.0], ["S", 2.75, -2.76, -0.01], ["Se", -0.01, 2.76, -2.76], ["Se", 0.01, -2.76, -2.76], ["Se", -0.01, -2.77, 2.76]]}}}, "notes": {"on all the methods": ["Charges from +3 to −1 were calculated, in a supercell of 48 atoms whose images lie 9.5 Å apart. There, at one mean-value k-point, away from Γ, VASP relaxed 61 defect structures with PBEsol, and then, with r²SCAN, the best at each charge that the defect held. A relaxation stops, often at its first step in the second functional, once it is predicted to gain under 4 meV more in the first or 8 meV in the second (16 after its first step), and that gain is counted. One that runs out of steps may have up to 50 meV left. The size correction (after Kumagai and Oba) uses a static permittivity of 8.8. Of the structures in PBEsol, 36 began from random distortions, at charges of +3, +2, +1, 0 and −1. Where PBEsol left other forms near the best there, the lowest few were relaxed in r²SCAN too. Last, five in PBEsol began from the best structure of a nearby charge. That stage found no clearly lower state that is counted.", "Only the nearest neighbours are listed, so longer bonds may be left out.", "Every value leaves out spin–orbit coupling, which in r²SCAN narrows the host's gap by 0.05 eV (2%).", "The host was relaxed with its symmetry kept. On a coarser k-mesh that both codes took, VASP's gap with the supercell's PAW files differs from our DFT code's in HSE06 by −0.020 eV (−0.7%), and in DD-RSH-CAM by −0.018 eV (−0.5%).", "DD-RSH-CAM's share of exact exchange comes from the electronic permittivity in r²SCAN, and wasn't made self-consistent. Fitted to the screening in the random-phase approximation on r²SCAN's bands, its inverse range is 1.28 Å⁻¹.", "The search can still miss a lower structure. In 91 settled defects of a random sample, twelve further random starting structures at each charge that they held lowered the least energy at some Fermi level by over 0.1 eV in 11, in r²SCAN's first supercell. The median of those falls was 0.4 eV (17% of the gap), and the largest 1.9 eV. Counting unstable charges too, 27 of 424 states fell by over 0.1 eV. This record's values include no such further random structures.", "To scale any error here, 0.1 eV is 3.3% of this crystal's gap in HSE06. The tests and other runs of ours that the methods' notes cite mostly used earlier builds of the programs."], "on r²SCAN": ["Aligned by the mean electrostatic potential, HSE06's valence-band top lies 0.42 eV below r²SCAN's, and its conduction-band bottom 0.22 eV above r²SCAN's, whose gap is 2.40 eV with the supercell's settings. Unless it is said below, a deep level stays put while those edges move, so its depth changes by that edge's shift.", "With r²SCAN, VASP also relaxed the states that are stable or nearly so in a larger supercell, of 96 atoms whose images lie 13.4 Å apart, and corrected them likewise. That changed their energies by +0.06 eV at +2, −0.09 eV at +1, −0.01 eV at 0, −0.02 eV at 0 with the hole trapped and 0.00 eV at −1. The results include those changes, while the structures and the relaxation that follows a capture are the first cell's. Any other charge takes the change of the nearest one that was repeated without a trapped carrier. Counting from the valence-band top, the first cell alone gave (+2/+1) at 0.03 eV; (+1/0) unsettled at 0.38 eV; (0/−1) at 1.09 eV.", "The level (+1/0) isn't settled, since if the localised hole comes out too deep, it comes out too near the valence band. The crossing (+1/−1) doesn't depend on that, and lies 0.78 eV above the valence-band top. At the level (0/−1) the hole is localised on a single As (one with 4 Zn neighbours). Its energy is taken from the orbital that it empties, in the distorted cell with that orbital filled, since r²SCAN would spread it out, and moves with the valence-band top from r²SCAN to HSE06.", "At a charge of −1, it has 4 Zn at 2.35 Å, where S had 4 Zn at 2.34 Å. At a charge of +1, with two unpaired electrons and 42% of the atoms' spin on one As, it has 4 Zn at 2.47 to 2.51 Å, where S had 4 Zn at 2.34 Å. At a charge of 0 the defect has the localised hole. 37% of its orbital is on one As, with 20% in all on two Zn and 16% in all on two Se nearby. The As's 4 bonds to Zn, of 2.35 Å, lengthen by between 0.03 and 0.11 Å.", "These energies put the crystal 8 meV per atom above its competing phases of other formulas, which is within the functional's error, so it is taken as level with them, which narrows the chemical potentials' range or fixes them.", "The following capture's numbers are only for information, and aren't settled, since the carrier is loosely trapped, and in an earlier test in GaN such a one's emission came out 0.8 eV too low, or 23% of its gap. At a charge of 0 the defect can capture an electron from the conduction-band bottom, which frees 1.92 eV. The atoms then move, by 2.9 amu^½ Å in mass-weighted distance, and give 0.38 eV to phonons, so the emission peaks at 1.54 eV. Of that relaxation, 0.12 eV is the correction for the cell's size, mostly for the ions' polarisation beyond it. The motion and its forces are only those within the cell. By the forces that set off that motion, the phonons' mean energy is 26 meV, and so the Huang–Rhys factor is 15. That makes the band 0.23 eV wide at half its height in the cold, and 0.34 eV at 300 K. The two states' parabolas cross 1.6 eV up, which is the classical barrier to capture without light. Any error in HSE06's gap passes into these energies.", "These numbers aren't settled, and are only for information. Counted from the valence-band top, the runs put the level (+1/0) at 0.44 eV.", "With the Fermi level less than 0.83 eV below the conduction-band bottom its energy is below zero, so it would form until it had pushed the Fermi level back.", "In GaN, two holes that spread as far over their neighbours as this one still came out about 0.2 eV too deep, or 6% of its gap, in the larger supercell. HSE06 often makes so wide a gap too narrow, by a few tenths of an eV or, in the widest, by over 2 eV, so levels may lie further from one edge or both than is given, and one just inside the true gap may be missed. The edges' error also passes into the formation energies of charged states, and of those with a shallow or localised carrier.", "The chemical potentials rest on energies at 0 K in r²SCAN, by our DFT code, of the elements, the host and any competing phases, each relaxed within its symmetry and searched for lower magnetic states in small cells. Those phases were picked from lists of known and predicted crystals by earlier calculations and learned potentials' estimates, so one may have been missed. Unmeasured cells that seem to be only the host with a little of the guest weren't counted."], "on HSE06": ["Our DFT code then relaxed the perfect cell and six of the defect's structures in HSE06, on the same lattice. The perfect cell's atoms hardly moved. The valence-band top and the gap of 3.03 eV are HSE06's by our DFT code for the crystal's own cell, whose atoms were relaxed likewise, but on a k-mesh and with its symmetry kept. That hardly changed the gap.", "At each structure's end our DFT code searched for a lower electronic state, with the net spin free. The atoms were held in that search, so it can miss a state that is lower only once they have moved. For the states that count it found none more than 0.03 eV lower.", "With r²SCAN, VASP also relaxed the states that are stable or nearly so in a larger supercell, of 96 atoms whose images lie 13.4 Å apart, and corrected them likewise. That changed their energies by +0.06 eV at +2, −0.09 eV at +1, −0.02 eV at 0 and 0.00 eV at −1. HSE06 wasn't run in that cell, and its energies at those charges are given the same changes. Any other charge takes the change of the nearest one that was repeated without a trapped carrier. Where its own hole is spread and not trapped, that state takes the change of the one without it.", "As the Fermi level rises through the gap, the defect's charge goes from +2 to +1, then 0, then −1. (+2/+1) lies 0.06 eV above the valence-band top and 2.97 eV below the conduction-band bottom. (+1/0) lies 0.45 eV above the valence-band top and 2.58 eV below the conduction-band bottom. (0/−1) lies 1.03 eV above the valence-band top and 2.01 eV below the conduction-band bottom.", "Counting from the valence-band top, the study from r²SCAN's energies, in the same gap, has (+1/0) unsettled at 0.44 eV; (0/−1) at 1.11 eV. That study's energy at a charge of 0 isn't plain r²SCAN's, whose self-interaction tends to spread a carrier. The trapped hole's energy is taken from its orbital, as calculated in the same structure without that carrier.", "At a charge of −1, it has 4 Zn at 2.35 Å, where S had 4 Zn at 2.34 Å. At a charge of 0, with one unpaired electron and 49% of the atoms' spin on one As, it has 4 Zn at 2.39 to 2.49 Å, where S had 4 Zn at 2.34 Å. At a charge of +1, with two unpaired electrons and 50% of the atoms' spin on one As, it has 4 Zn at 2.52 to 2.56 Å, where S had 4 Zn at 2.34 Å. At a charge of +2, with one unpaired electron and 51% of the atoms' spin on one As, it has 1 Se at 2.43 Å and 3 Zn at 2.44 to 2.62 Å, where S had 4 Zn at 2.34 Å (of which 1 Zn is now 3.51 Å away), and lies 0.7 Å off the site, and one Se atom has moved 0.7 Å towards the defect's site.", "The defect's own relaxation in HSE06 gained 0.04 eV at +3, 0.03 eV at +2, 0.04 eV at +1, 0.01 eV at 0 and 0.00 eV at −1. With self-interaction taken out, the study in r²SCAN traps a hole 1.11 eV from the valence-band top, at a charge of 0. Methods can differ by half an eV or more on such a carrier, even on one structure.", "At a charge of 0 the defect can capture an electron from the conduction-band bottom, which frees 2.01 eV. The atoms then move, by 3.3 amu^½ Å in mass-weighted distance, and give 0.49 eV to phonons, so the emission peaks at 1.52 eV. Of that relaxation, 0.12 eV is the correction for the cell's size, mostly for the ions' polarisation beyond it. The motion and its forces are only those within the cell. By the forces that set off that motion, the phonons' mean energy is 25 meV, and so the Huang–Rhys factor is 19. That makes the band 0.26 eV wide at half its height in the cold, and 0.39 eV at 300 K. The two states' parabolas cross 1.2 eV up, which is the classical barrier to capture without light. Any error in HSE06's gap passes into these energies. Stiff modes rule the phonons' mean energy, so the Huang–Rhys factor is a lower bound. This hybrid's light, as it's calculated here, wasn't checked against measurement.", "That near the valence-band top, and at so high a charge, (+2/+1) may not lie in the gap at all, given the error of the correction for the cell's size.", "HSE06 often makes so wide a gap too narrow, by a few tenths of an eV or, in the widest, by over 2 eV, so levels may lie further from one edge or both than is given, and one just inside the true gap may be missed."], "on DD-RSH-CAM": ["Our DFT code then relaxed the perfect cell and seven of the defect's structures in DD-RSH-CAM, on the same lattice. The perfect cell's atoms hardly moved. The valence-band top and the gap of 3.71 eV are DD-RSH-CAM's by our DFT code for the crystal's own cell, whose atoms were relaxed likewise, but on a k-mesh and with its symmetry kept. That widened the gap by 0.01 eV. DD-RSH-CAM's share of exact exchange falls from 100% at short range to 18% at long range, which is the inverse of the crystal's electronic permittivity, and is half way between at 0.4 Å.", "At each structure's end our DFT code searched for a lower electronic state, with the net spin free. The atoms were held in that search, so it can miss a state that is lower only once they have moved. For the states that count it found none more than 0.03 eV lower.", "With r²SCAN, VASP also relaxed the states that are stable or nearly so in a larger supercell, of 96 atoms whose images lie 13.4 Å apart, and corrected them likewise. That changed their energies by +0.06 eV at +2, −0.09 eV at +1, −0.02 eV at 0 and 0.00 eV at −1. DD-RSH-CAM wasn't run in that cell, and its energies at those charges are given the same changes. Any other charge takes the change of the nearest one that was repeated without a trapped carrier. Where its own hole is spread and not trapped, that state takes the change of the one without it.", "Counting from the valence-band top, the study from r²SCAN's energies, in HSE06's gap of 3.0 eV, has (+1/0) unsettled at 0.44 eV; (0/−1) at 1.11 eV. That puts (0/−1) 1.92 eV below HSE06's conduction-band bottom. That study's energy at a charge of 0 isn't plain r²SCAN's, whose self-interaction tends to spread a carrier. The trapped hole's energy is taken from its orbital, as calculated in the same structure without that carrier.", "At a charge of −1, it has 4 Zn at 2.36 Å, where S had 4 Zn at 2.34 Å. At a charge of 0, with one unpaired electron and 52% of the atoms' spin on one As, it has 4 Zn at 2.41 to 2.51 Å, where S had 4 Zn at 2.34 Å. At a charge of +1, with two unpaired electrons and 54% of the atoms' spin on one As, it has 4 Zn at 2.55 to 2.59 Å, where S had 4 Zn at 2.34 Å. At a charge of +2, with one unpaired electron and 54% of the atoms' spin on one As, it has 1 Se at 2.45 Å and 3 Zn at 2.46 to 2.65 Å, where S had 4 Zn at 2.34 Å (of which 1 Zn is now 3.44 Å away), and lies 0.7 Å off the site.", "The defect's own relaxation in DD-RSH-CAM gained 0.08 eV at +3, 0.07 eV at +2, 0.08 eV at +1, 0.02 eV at 0 and 0.00 eV at −1. With self-interaction taken out, the study in r²SCAN traps a hole 1.11 eV from the valence-band top, at a charge of 0. Methods can differ by half an eV or more on such a carrier, even on one structure.", "Of that relaxation, 0.13 eV is the correction for the cell's size, mostly for the ions' polarisation beyond it. The motion and its forces are only those within the cell. By the forces that set off that motion, the phonons' mean energy is 25 meV, and so the Huang–Rhys factor is 22. That makes the band 0.28 eV wide at half its height in the cold, and 0.42 eV at 300 K. The two states' parabolas cross 1.3 eV up, which is the classical barrier to capture without light. Any error in DD-RSH-CAM's gap passes into these energies. Stiff modes rule the phonons' mean energy, so the Huang–Rhys factor is a lower bound. This hybrid's light, as it's calculated here, wasn't checked against measurement."]}, "run_times": ["HSE06 single point, with a search for lower states, in our DFT code, 2 runs (48 atoms): 65 to 111 s each on 8 vCPUs (AMD EPYC, Intel Xeon).", "HSE06 relaxation, with a search for lower states, in our DFT code, 7 runs (48 atoms): 55 to 343 s each on 8 vCPUs (AMD EPYC, Intel Xeon).", "HSE06 band edges of the host in our DFT code (8 atoms): 5 s on 16 vCPUs (AMD EPYC).", "HSE06 relaxation of the host's own cell in our DFT code (8 atoms): 12 s on 8 vCPUs (AMD EPYC).", "HSE06 band edges of the host in our DFT code (8 atoms): 9 s on 8 vCPUs (AMD EPYC).", "DD-RSH-CAM single point, with a search for lower states, in our DFT code, 2 runs (48 atoms): 128 to 264 s each on 8 vCPUs (AMD EPYC, Intel Xeon).", "DD-RSH-CAM relaxation, with a search for lower states, in our DFT code, 8 runs (48 atoms): 63 to 673 s each on 8 vCPUs (AMD EPYC, Intel Xeon).", "DD-RSH-CAM band edges of the host in our DFT code (8 atoms): 8 s on 16 vCPUs (AMD EPYC).", "DD-RSH-CAM relaxation of the host's own cell in our DFT code (8 atoms): 11 s on 8 vCPUs (AMD EPYC).", "DD-RSH-CAM band edges of the host in our DFT code (8 atoms): 12 s on 8 vCPUs (AMD EPYC).", "HSE06 single point of a reference in our DFT code, 2 runs (2 to 32 atoms): 28 to 44 s each on 8 vCPUs (AMD EPYC).", "r²SCAN single point, with a search for lower states, in our DFT code, 4 runs (48 atoms): 29 to 81 s each on 8 vCPUs (AMD EPYC, Intel Xeon).", "r²SCAN single point of a reference in our DFT code, 2 runs (2 to 32 atoms): 5 to 7 s each on 8 vCPUs (AMD EPYC)."]}